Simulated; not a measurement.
{"formula": "Ce4UN5", "space_group": "I4/mmm", "property": "relaxed structure and formation energy", "method": {"name": "r²SCAN", "program": "dft", "known_error": "On compounds of Pa to Cm in our tests, with or without rVV10, it missed over 50 measured formation enthalpies by 0.07 to 0.08 eV per atom and 147 volumes by 2.2% on average. Its competing phases and elements may have used any of our builds. Put on one zero, their energies agreed within 0.13 meV per atom in nine of ten, but about one magnetic run in fifty ended in another state."}, "notes": ["A learned potential took the relaxation's first steps, and DFT finished it. No distortion of lower symmetry was looked for, except any that an order of spins or orbitals brings, so the crystal may be unstable against one.", "The values with spin–orbit coupling rest on a further run, with no atom moved and the spins started along c. All the others leave it out. With Pa to Cm we haven't tested the coupling's effect on the formation energy against measurement, and it can differ much between functionals and between programs.", "The hull is built from a list of measured and predicted phases of these elements, in the same method. Most of those were relaxed by a learned potential and then loosely by DFT, which in a few left the potential's cell as it was.", "In our tests the cohesive energies of Th to Cm missed by up to 1 eV per atom.", "The states at the Fermi level are averaged over about 0.1 eV.", "A label such as Ce1 counts that element's sites, in the structure's order.", "The formation energy is relative to fcc Ce, α-U and N₂ molecules.", "Our list of phases has no other structure of this formula, so none was compared.", "r²SCAN leaves the 4f electron of trivalent Ce at the Fermi level, which can make an insulator a metal. A partly filled 4f shell has several states in r²SCAN, and a calculation can end in one that is up to 0.1 eV per atom above the lowest.", "A partly filled 5f shell has several states in r²SCAN, and a calculation can end in one that is up to 0.1 eV per atom above the lowest, with another gap and another ranking of the magnetic orders. In our tests, r²SCAN's volumes for metals with moments on uranium ran from 4% too small to 7% too large. In our tests against measurement, r²SCAN bound U₂N₃ too strongly, by 0.12 to 0.15 eV per atom, though it had UN's formation energy right.", "The moments on uranium are the spins alone, without the orbital moment, which opposes the spin and is usually as large or larger. The real moments on uranium, and their order, may be quite different, and in many such metals they vanish.", "Uranium has no stable isotope, so this crystal is radioactive.", "DFT can miss strong correlation in the 5f bands of uranium, so the real states at the Fermi level may be quite different.", "r²SCAN can give a metal moments that are too large, or that the real one lacks, and can choose the wrong order.", "The moment on Ce is the spin alone, without the orbital moment, which opposes the spin and is usually larger."], "caution": "Some of these results are doubtful; see the notes after them.", "values": {"formation_energy_eV_per_atom": -1.653, "energy_above_hull_meV_per_atom": 34, "cohesive_energy_eV_per_atom": 6.18, "band_gap_eV": 0.0, "states_at_fermi_level_per_eV_per_atom": 0.81, "unenhanced_sommerfeld_coefficient_mJ_per_K2_per_mol_of_atoms": 1.91, "density_g_per_cm3": 9.02, "volume_Å3_per_atom": 15.99, "magnetic_order": "ferrimagnetic", "kind_of_order_is_decided_in_this_method": false, "net_moment_μB_per_formula_unit": 0.6, "formation_energy_with_spin_orbit_eV_per_atom": -1.666, "band_gap_with_spin_orbit_eV": 0.0, "states_at_fermi_level_with_spin_orbit_per_eV_per_atom": 0.97, "dimensions_of_bonding": 3, "is_polar": false, "nearest_neighbours_Å": {"U–N": 2.35, "Ce–N": 2.48}, "neighbours": {"Ce1": "6 N (1 at 2.50, 4 at 2.52 and 1 at 2.66 Å) and 12 Ce (8 at 3.57 and 4 at 3.58 Å) [CeN₆ octahedron]", "Ce2": "6 N (1 at 2.48, 4 at 2.53 and 1 at 2.56 Å), 4 U at 3.54 Å and 8 Ce (4 at 3.57 and 4 at 3.58 Å) [CeN₆ octahedron]", "U": "6 N (2 at 2.35 and 4 at 2.52 Å), 8 Ce at 3.54 Å and 4 U at 3.57 Å [UN₆ octahedron]", "N1": "2 Ce at 2.48 Å and 4 U at 2.52 Å", "N2": "1 U at 2.35 Å and 5 Ce (4 at 2.53 and 1 at 2.66 Å)", "N3": "6 Ce (1 at 2.50, 4 at 2.52 and 1 at 2.56 Å)"}, "lowest_mixture_of_other_formulas": [{"formula": "Ce5UN6", "space_group": "C2/m", "share_of_atoms": 0.96, "formation_energy_eV_per_atom": -1.694, "structure_is_from": "Alexandria"}, {"formula": "UN", "space_group": "R-3m", "share_of_atoms": 0.04, "formation_energy_eV_per_atom": -1.516, "structure_is_from": "the Materials Project"}], "energy_above_that_mixture_meV_per_atom": 34}, "structure": {"cell": {"a": 3.569, "c": 25.109}, "sites": [["Ce", "4e", 0, 0, 0.1997], ["Ce", "4e", 0, 0, 0.4012], ["U", "2a", 0, 0, 0], ["N", "2b", 0, 0, 0.5], ["N", "4e", 0, 0, 0.0936], ["N", "4e", 0, 0, 0.2994]], "relaxed_in": "r²SCAN", "before_relaxation": {"source": "a calculated one, made by putting other elements into a structure from the Materials Project or the Crystallography Open Database and relaxing it with the learned potential PET-OMat", "space_group": "I4/mmm", "cell": {"a": 3.544, "c": 24.949}, "sites": [["Ce", "4e", 0, 0, 0.1994], ["Ce", "4e", 0, 0, 0.4007], ["U", "2a", 0, 0, 0], ["N", "2b", 0, 0, 0.5], ["N", "4e", 0, 0, 0.0921], ["N", "4e", 0, 0, 0.2995]]}}, "notes_on_the_results": {"notes": ["Through its 6 N, Ce1 shares edges with 12 Ce, and corners with 5 Ce (Ce–N–Ce 179 to 180°) and 1 U. Through its 6 N, Ce2 shares edges with 8 Ce and 4 U, and corners with 6 Ce (Ce–N–Ce 174 to 180°). Through its 6 N, U shares edges with 8 Ce and 4 U, and corners with 2 Ce and 4 U (U–N–U 180°).", "The magnetic order is undecided, since the lowest states are too close to rank with confidence.", "Spin–orbit coupling's change in the states at the Fermi level is so large that it may come from a sharp peak in the density of states, and is then unreliable."]}, "run_times": {"relaxation_and_ground_state": ["r²SCAN single point, 2 runs (10 atoms): 7 s (256 k-points, light settings) and 13 s (81 k-points, spin-polarised) on 4 vCPUs.", "r²SCAN single point, 4 runs (20 atoms, 196 k-points, spin-polarised, light settings): 24 to 40 s each on 16 vCPUs (Intel Xeon), summing to 2.2 min.", "r²SCAN relaxation, 6 runs (spin-polarised): from 1.8 min (10 atoms, 256 k-points, 6 steps) to 5.2 min (20 atoms, 128 k-points, 7 steps) on 16 vCPUs (Intel Xeon), summing to 19 min.", "r²SCAN single point, 11 runs (10 atoms, spin-polarised, light settings): from 77 s to 3.7 min (both of those: 256 k-points) on 4 vCPUs, summing to 26 min.", "r²SCAN single point, 16 runs (spin-polarised): from 25 s (20 atoms, 128 k-points, light settings) to 3.0 min (20 atoms, 288 k-points) on 16 vCPUs (Intel Xeon), summing to 21 min.", "r²SCAN single point with band energies (10 atoms, 576 k-points, bands at 151 k-points, spin-polarised): 64 s on 16 vCPUs (Intel Xeon).", "r²SCAN single point with density of states (10 atoms, 144 k-points, 1,152-point k-mesh for the density of states, spin-polarised): 41 s on 16 vCPUs (Intel Xeon).", "r²SCAN+SOC single point with density of states (10 atoms, 144 k-points, 1,152-point k-mesh for the density of states): 33 s on 16 vCPUs (Intel Xeon).", "Together these used 14 vCPU-hours."]}}